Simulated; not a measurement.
{"formula": "MoIr2Si3", "space_group": "Pmc2_1", "property": "electric field gradients and quadrupole couplings", "method": {"name": "r²SCAN", "program": "dft", "known_error": "These runs use's own PAW data, which differ from the ground state's."}, "notes": ["The gradients are for atoms at rest. Vzz is the tensor's principal value of largest size. A coupling is the size of eQVzz/h, for the isotope's tabulated quadrupole moment Q (Stone, IAEA, INDC(NDS)-0833, 2021). A site's number counts its element's sites in the structure's order.", "Spin–orbit coupling is left out, which can move the gradients at and beside Ir. In our tests it moved some heavy elements' by next to nothing, and Bi's in Bi₂Se₃ by over half."], "caution": "Some of these results are doubtful; see the notes after them.", "values": {"sites": {"Mo": {"Vzz_1e21_V_per_m2": -1.81, "asymmetry": 0.94, "isotope": "95Mo", "quadrupole_coupling_size_MHz": 0.965, "highest_NQR_line_MHz": 0.257}, "Ir1": {"Vzz_1e21_V_per_m2": 17.3, "asymmetry": 0.38, "Vzz_axis": "along a", "isotope": "191Ir", "quadrupole_coupling_size_MHz": 342, "highest_NQR_line_MHz": 175}, "Ir2": {"Vzz_1e21_V_per_m2": 22.9, "asymmetry": 0.42, "Vzz_axis": "along a", "isotope": "191Ir", "quadrupole_coupling_size_MHz": 452, "highest_NQR_line_MHz": 232}, "Si1": {"Vzz_1e21_V_per_m2": -4.48, "asymmetry": 0.69}, "Si2": {"Vzz_1e21_V_per_m2": -3.41, "asymmetry": 0.32}, "Si3": {"Vzz_1e21_V_per_m2": -2.81, "asymmetry": 0.16}}}, "structure": {"cell": {"a": 3.433, "b": 9.272, "c": 5.45}, "sites": [["Mo", "2a", 0, 0.1028, 0], ["Ir", "2a", 0, 0.2159, 0.4951], ["Ir", "2b", 0.5, 0.4757, 0.4967], ["Si", "2a", 0, 0.3787, 0.8286], ["Si", "2b", 0.5, 0.0689, 0.6634], ["Si", "2b", 0.5, 0.284, 0.1797]], "relaxed_in": "r²SCAN", "starting_structure": "a calculated one from the Alexandria database"}, "ground_state": {"method": "r²SCAN", "program": "dft", "energy_above_hull_meV_per_atom": 105, "magnetic_order": "none"}, "notes_on_the_results": {"notes": ["By Löwdin's projections in the DFT code, Ir1's d orbitals hold 8.10 electrons, and dxy + dx²−y² − (dxz + dyz)/2 − dz² is −0.09, with z along the axis of Vzz; Ir2's d orbitals hold 8.08 electrons, and dxy + dx²−y² − (dxz + dyz)/2 − dz² is −0.10, with z along the axis of Vzz. These counts move charge from anions to cations, so they compare only between sites with like neighbours, and to about 0.03 electron. A positive imbalance makes Vzz more positive, but uneven p orbitals, which aren't counted, often outweigh it.", "The gradient at Ir1 and Ir2 is less sure than the known error says.", "At Mo, Si1, Si2 and Si3, a coarser mesh of k-points may change the gradient by up to a quarter, or by 0.04 × 10²¹ V/m² where it is small.", "Where the asymmetry is near 1, Vzz's sign and axis say little."]}, "run_times": {"this_property": ["r²SCAN single point with electric field gradients (12 atoms, 1,040 k-points): 2.3 min on 4 vCPUs (Intel Xeon).", "r²SCAN single point with electric field gradients on a coarser k-mesh as a check (12 atoms, 504 k-points): 60 s on 4 vCPUs (Intel Xeon).", "r²SCAN single point (12 atoms, 504 k-points): 81 s on 4 vCPUs (Intel Xeon).", "Together these used 19 vCPU-minutes."]}}